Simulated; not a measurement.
{"material": "amorphous Hf₅₄Si₂₄Ti₁₁Zr₁₁ oxide", "nominal_atomic_percent": {"Hf": 18.0, "O": 66.67, "Si": 8.0, "Ti": 3.67, "Zr": 3.67}, "how_its_cells_were_made": "The learned potential PET-MAD-S 1.6 cooled 6 melts of about 100 atoms (starting temperature 4200 to 4500 K) at 92 to 98 K/ps, with its pressure corrected to DFT's, to 45% of their starting temperature, and then to 300 K in a few ps. VASP, in r²SCAN+rVV10 without spin, then relaxed each glass's atoms and volume at 0 K. Springs kept the hot anions from pairing. So fast a quench leaves more disorder than a real glass has, and the composition may really crystallise or unmix.", "cell": "Number 2 of 6. One cell's values scatter about the glass's.", "atoms_in_the_cell": {"Hf": 18, "O": 66, "Si": 8, "Ti": 3, "Zr": 4}, "structure": {"method": "A learned potential's quench, last relaxed in r²SCAN+rVV10 by our DFT code.", "cubic_cell_side_angstrom": 10.859, "positions_angstrom": {"Hf": [[6.56, 6.91, 2.33], [9.0, 1.58, 8.18], [10.41, 10.12, 6.29], [1.16, 7.47, 2.17], [6.62, 10.75, 6.36], [8.06, 7.13, 5.9], [10.7, 5.21, 0.19], [8.81, 0.75, 0.92], [9.91, 4.87, 7.74], [2.31, 3.42, 1.16], [3.72, 8.1, 10.17], [2.69, 10.67, 0.87], [9.42, 5.17, 3.73], [4.95, 7.53, 7.07], [5.71, 10.32, 1.53], [3.51, 0.72, 3.9], [5.45, 4.51, 5.06], [1.76, 5.97, 5.17]], "O": [[0.28, 6.24, 3.71], [10.62, 2.97, 8.2], [3.28, 6.31, 6.66], [9.49, 8.46, 5.93], [4.87, 7.07, 0.74], [1.2, 4.05, 5.08], [1.38, 10.38, 10.13], [4.25, 9.44, 3.01], [8.32, 6.4, 7.95], [0.14, 9.0, 2.86], [4.38, 9.9, 0.0], [7.01, 0.56, 8.28], [9.97, 8.52, 9.26], [10.31, 0.66, 2.14], [4.73, 0.38, 7.0], [6.7, 8.79, 6.39], [6.12, 6.16, 6.11], [7.99, 6.73, 3.79], [2.58, 3.63, 8.41], [5.41, 2.78, 3.69], [6.55, 5.25, 9.68], [6.72, 0.44, 0.01], [5.11, 6.93, 3.64], [8.97, 9.59, 0.6], [10.66, 0.34, 8.06], [1.87, 0.04, 2.73], [7.49, 1.69, 4.97], [8.57, 3.18, 6.84], [0.01, 0.14, 4.64], [8.08, 7.21, 10.55], [3.17, 2.2, 5.41], [2.4, 0.89, 7.95], [4.24, 8.57, 5.53], [5.5, 0.35, 4.56], [0.42, 5.58, 9.19], [1.88, 7.65, 9.37], [3.98, 4.08, 0.44], [9.33, 5.56, 5.8], [7.41, 4.25, 4.58], [2.41, 2.66, 3.05], [0.65, 3.37, 0.02], [9.24, 5.03, 1.66], [3.46, 4.73, 4.42], [6.39, 5.11, 1.37], [8.66, 0.24, 6.58], [1.27, 9.27, 7.2], [7.05, 0.65, 2.57], [6.77, 8.74, 1.89], [9.81, 1.28, 10.14], [9.63, 3.25, 4.27], [4.94, 1.94, 9.34], [2.64, 10.48, 5.29], [6.11, 7.66, 8.81], [9.15, 4.65, 9.79], [2.4, 8.51, 0.95], [3.84, 8.89, 8.21], [7.53, 2.55, 9.59], [5.25, 3.47, 6.63], [10.5, 7.32, 0.68], [3.98, 6.17, 9.36], [0.75, 5.86, 6.87], [1.55, 5.43, 1.38], [2.36, 1.66, 0.12], [2.56, 7.47, 3.8], [8.2, 2.57, 1.42], [4.21, 0.82, 1.94]], "Si": [[0.29, 10.58, 3.12], [2.52, 3.37, 4.51], [6.38, 1.51, 3.77], [7.3, 6.65, 9.2], [6.41, 1.36, 9.57], [4.05, 8.16, 3.97], [8.36, 3.07, 5.23], [9.36, 8.24, 10.75]], "Ti": [[0.81, 9.08, 8.98], [5.03, 5.43, 10.82], [3.08, 10.24, 7.01]], "Zr": [[3.94, 2.31, 7.64], [0.93, 1.69, 9.38], [7.82, 4.04, 0.3], [2.24, 5.63, 8.35]]}}, "density": {"method": "The volume that VASP's r²SCAN+rVV10 gave after the learned potential's quench.", "known_error": "It was 4% from the measured density (root mean square) in 45 oxide glasses and dense films.", "g_per_cm3": 6.49}, "thermal_conductivity": {"method": "Calculated by the harmonic theory of Allen and Feldman, in r²SCAN+rVV10 without spin, by our plane-wave PAW DFT code. That relaxed the cell's atoms again at its volume, to 0.003 eV/Å, and found its force constants by perturbation theory, at 500 eV and Γ. They were interpolated to 4×4×4 wavevectors, with the long-ranged forces of the Born charges. A mode's diffusivity sums its couplings to the others by the heat flux, and we gave that sum's delta function a Gaussian's standard deviation of 1.2 meV, which is four spacings of the lower half of the modes. The modes have Bose–Einstein statistics, and the structure is frozen at every temperature. Anharmonicity, the long free paths of sound waves, any electrons' heat and a film's interfaces are left out.", "known_error": "It usually reads low, and it failed its check on films. For about 55 bulk oxide glasses at room temperature, it gave a median 0.8 of the measured value, and 0.65 to 1.1 for eight in ten. About a quarter of those were measured as diffusivities, which we multiplied by our own heat capacities. For 19 oxide and nitride films the median was 0.8 too, but that range was 0.5 to 1.6, and it predicted the changes between one laboratory's films no better than assuming none. In–Zn and In–Ga–Zn oxides read 0.45 to 0.75, and no oxide of Hf or Zr could be checked. Other temperatures are nearly unchecked, and the cold values can be much lower still, as Si₃N₄'s was at 100 K.", "at_300_k_w_per_m_k": 0.715, "along_x_y_and_z_at_300_k_w_per_m_k": [0.757, 0.708, 0.68], "by_temperature_w_per_m_k": {"100 K": 0.354, "150 K": 0.485, "200 K": 0.585, "250 K": 0.66, "300 K": 0.715, "400 K": 0.787, "500 K": 0.829, "600 K": 0.854}}, "dielectric_response": {"method": "Perturbation theory in r²SCAN+rVV10 by our DFT code, on a shifted 2×2×2 mesh, with the ions' part from the harmonic modes at Γ. One soft mode can dominate that part in a cell.", "known_error": "These weren't themselves checked against measurements. In 356 oxide cells both constants were a median 2% above those of a method in VASP, whose static constant erred by about 25% against measured oxides. That one was 1.6 to 1.8 times too high for five of nine films with much La or Zr, and only 0.4 to 0.6 of the four highest measured constants, those of Nb₂O₅, SrTa₂O₆, LaLuO₃ and a bismuth borate.", "electronic_dielectric_constant": 3.79, "static_dielectric_constant": 15.3, "mean_born_charges_e": {"Hf": 4.92, "O": -2.27, "Si": 3.5, "Ti": 4.44, "Zr": 5.01}}, "run_times": ["r²SCAN+rVV10 relaxation, perturbation theory with a field and Allen–Feldman sums in our DFT code (99 atoms): 655 s on 16 vCPUs (AMD EPYC)."]}